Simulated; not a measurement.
{"formula": "BaWO4", "space_group": "I4_1/a", "property": "how the gap and the moments change with volume and pressure", "method": {"name": "a calculation under pressure, starting from the crystal as relaxed in PBE+D3", "program": "our DFT code", "run_in": "PBE+D3", "as_run": ["Our DFT code calculated the response to pressure, in PBE+D3."], "in_general": "The crystal is held at 2% less and more volume, or 1% if its gap is narrow, with its shape and atoms relaxed, in the ground state's own method and magnetic order. The gap is that method's own, and not a hybrid's. No slope counts where the two sides differ widely, as when another band edge or spin state takes over. Our DFT code or VASP gives each cell's forces, stress, moments and levels. Our DFT code relaxes the atoms, and our own scripts do so for VASP, whose stress they correct for its cutoff. They also choose the cells and take differences."}, "values": {"gap's_slope_with_the_logarithm_of_the_volume_in_eV": 0.19, "gap's_slope_with_pressure_in_meV_per_GPa": -3.2, "least_direct_gap's_slope_with_the_logarithm_of_the_volume_in_eV": -0.26, "growth_of_the_moments_for_1%_more_volume_in_%": null, "bulk_modulus_under_hydrostatic_pressure_in_GPa": 60}, "structure": {"origin_choice": 2, "cell": {"a": 5.645, "c": 12.714}, "sites": [["Ba", "4a", 0, 0.25, 0.125], ["W", "4b", 0, 0.25, 0.625], ["O", "16f", 0.1253, 0.0179, 0.7037]], "relaxed_in": "PBE+D3", "starting_structure": "a calculated one from the Materials Project"}, "notes_on_the_results": {"notes": ["Our DFT code calculated the response to pressure, in PBE+D3.", "Under pressure: with 2% less and more volume (steps of 0.02 in ln V), and the shape and atoms relaxed, the pressure changes by +1.24 and −1.15 GPa, which is a bulk modulus of 59.6 GPa. Each 1% of volume changes a by 0.28% and c by 0.45%.", "The PBE+D3 gap changes by −5 meV when squeezed and by +3 meV when stretched, so dE/d ln V is 0.19 eV and dE/dP is −3.2 meV per GPa.", "The least direct gap changes by +5 meV when squeezed and by −6 meV when stretched, so its dE/d ln V is −0.26 eV and its dE/dP is 4.3 meV per GPa."]}, "run_times": {"this_calculation": ["Our DFT code, PBE+D3 relaxation in a fixed cell, 7 runs (12 atoms, 200 k-points): from 5 s (3 steps) to 23 s (4 steps) on 16 vCPUs (Intel Xeon), summing to 83 s.", "Our DFT code, PBE+D3 single point with band energies, 3 runs (12 atoms, 4×4×4 k-mesh, bands at 44 k-points): 9 to 25 s each on 4 vCPUs (Intel Xeon), summing to 47 s.", "Together these used 25 vCPU-minutes."]}}